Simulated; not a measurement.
{"formula": "AgRuO4F", "space_group": "C2/m", "property": "magnetic ground state among collinear orders", "method": {"name": "r²SCAN", "program": "dft", "known_error": "On insulators without a U in our tests, it told rightly whether a magnet has a net moment or is an antiferromagnet in 124 of 135, missed measured ordered moments by 0.4 μB on average, and gave an order to 9 of 22 that really have none. Its competing phases and elements may have used any of our builds. Put on one zero, their energies agreed within 0.13 meV per atom in nine of ten, but about one magnetic run in fifty ended in another state."}, "notes": ["r²SCAN puts Cu's and Ag's filled d levels too high, so such a compound's gap is typically 0.8 to 1.5 eV too narrow, and can close."], "values": {"magnetic_order": "none", "kind_of_order_is_decided_in_this_method": true, "net_moment_μB_per_formula_unit": 0.0}, "structure": {"cell": {"a": 9.02, "b": 7.523, "c": 7.861, "beta": 117.78}, "sites": [["Ag", "4i", 0.2004, 0, 0.1666], ["Ru", "4i", 0.3632, 0, 0.7157], ["O", "4i", 0.3469, 0, 0.4899], ["O", "4i", 0.4252, 0, 0.1251], ["O", "8j", 0.2274, 0.3124, 0.2575], ["F", "4i", 0.0473, 0, 0.8528]], "relaxed_in": "r²SCAN", "starting_structure": "a calculated one from the Alexandria database"}, "ground_state": {"method": "r²SCAN", "program": "dft", "energy_above_hull_meV_per_atom": 90}, "notes_on_the_results": {"notes": ["No lower state came from starting with parallel or opposed spins."]}}